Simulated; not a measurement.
{"formula": "Ta2Mn2Ir2GaAl", "space_group": "P-4m2", "property": "relaxed structure and formation energy", "method": {"name": "r²SCAN", "program": "dft", "known_error": "On alloys and other crystals with few anions or none in our tests, it missed measured formation enthalpies by 0.05 eV per atom and volumes by 1.5% on average. Its competing phases and elements may have used any of our builds. Put on one zero, their energies agreed within 0.13 meV per atom in nine of ten, but about one magnetic run in fifty ended in another state."}, "notes": ["A learned potential took the relaxation's first steps, and DFT finished it. No distortion of lower symmetry was looked for, except any that an order of spins or orbitals brings, so the crystal may be unstable against one.", "The values with spin–orbit coupling rest on a further run, with no atom moved. All the others leave it out.", "The hull is built from a list of measured and predicted phases of these elements, in the same method. Most of those were relaxed by a learned potential and then loosely by DFT, which in a few left the potential's cell as it was.", "In our tests the cohesive energies of 22 transition metals missed by 0.4 eV per atom on average, and a compound carries its elements' errors in proportion.", "A label such as Ta1 counts that element's sites, in the structure's order.", "Our list of phases has no other structure of this formula, so none was compared.", "In an intermetallic compound, boride, carbide or silicide of a transition metal, the gap in r²SCAN can be too wide as well as too narrow."], "caution": "Some of these results are doubtful; see the notes after them.", "values": {"formation_energy_eV_per_atom": -0.514, "energy_above_hull_meV_per_atom": 55, "cohesive_energy_eV_per_atom": 5.9, "band_gap_eV": 0.2, "gap_is_direct": false, "least_direct_gap_eV": 0.28, "density_g_per_cm3": 14.07, "volume_Å3_per_atom": 14.06, "magnetic_order": "none", "formation_energy_with_spin_orbit_eV_per_atom": -0.519, "band_gap_with_spin_orbit_eV": 0.2, "least_direct_gap_with_spin_orbit_eV": 0.28, "dimensions_of_bonding": 3, "is_polar": false, "nearest_neighbours_Å": {"Ir–Al": 2.62, "Ta–Ir": 2.62, "Mn–Ga": 2.63, "Ta–Mn": 2.63}, "neighbours": {"Ta1": "4 Mn at 2.63 Å, 4 Ir at 2.64 Å, 4 Ga at 3.04 Å and 2 Al at 3.04 Å", "Ta2": "4 Ir at 2.62 Å, 4 Mn at 2.63 Å, 4 Al at 3.04 Å and 2 Ga at 3.04 Å", "Mn": "4 Ta at 2.63 Å, 2 Ga at 2.63 Å, 2 Al at 2.63 Å and 6 Ir (1 at 3.02, 4 at 3.04 and 1 at 3.06 Å)", "Ir": "4 Ta (2 at 2.62 and 2 at 2.64 Å), 2 Al at 2.62 Å, 2 Ga at 2.64 Å and 6 Mn (1 at 3.02, 4 at 3.04 and 1 at 3.06 Å)", "Ga": "4 Mn at 2.63 Å, 4 Ir at 2.64 Å and 6 Ta at 3.04 Å", "Al": "4 Ir at 2.62 Å, 4 Mn at 2.63 Å and 6 Ta at 3.04 Å"}, "lowest_mixture_of_other_formulas": [{"formula": "TaIr3Al2", "space_group": "P4/mmm", "share_of_atoms": 0.375, "formation_energy_eV_per_atom": -0.958, "structure_is_from": "Alexandria"}, {"formula": "Ta3Ga2", "space_group": "P4/mbm", "share_of_atoms": 0.208, "formation_energy_eV_per_atom": -0.364, "structure_is_from": "the Materials Project"}, {"formula": "Mn3Ga", "space_group": "I4/mmm", "share_of_atoms": 0.167, "formation_energy_eV_per_atom": -0.172, "structure_is_from": "the Materials Project"}, {"formula": "Mn3Ir", "space_group": "Pm-3m", "share_of_atoms": 0.167, "formation_energy_eV_per_atom": -0.363, "structure_is_by_analogy": true}, {"formula": "Ta3Ir", "space_group": "Pm-3n", "share_of_atoms": 0.083, "formation_energy_eV_per_atom": -0.542, "structure_is_by_analogy": true}], "energy_above_that_mixture_meV_per_atom": 55}, "structure": {"cell": {"a": 4.3, "c": 6.083}, "sites": [["Ta", "1a", 0, 0, 0], ["Ta", "1c", 0.5, 0.5, 0.5], ["Mn", "2g", 0, 0.5, 0.25], ["Ir", "2g", 0, 0.5, 0.7473], ["Ga", "1b", 0.5, 0.5, 0], ["Al", "1d", 0, 0, 0.5]], "relaxed_in": "r²SCAN", "before_relaxation": {"source": "a calculated one from the Open Quantum Materials Database", "space_group": "P-4m2", "cell": {"a": 4.325, "c": 6.116}, "sites": [["Ta", "1a", 0, 0, 0], ["Ta", "1c", 0.5, 0.5, 0.5], ["Mn", "2g", 0, 0.5, 0.2505], ["Ir", "2g", 0, 0.5, 0.7473], ["Ga", "1b", 0.5, 0.5, 0], ["Al", "1d", 0, 0, 0.5]]}}, "notes_on_the_results": {"notes": ["With a gap as narrow as this crystal's, r²SCAN can put the wrong valley lowest, as it does in Ge.", "The formation energy is relative to bcc Ta, antiferromagnetic δ-Mn (lower in r²SCAN than its usual form), fcc Ir, α-Ga and fcc Al.", "This is the lowest state found from six collinear starts. With the two compared states relaxed and with the full k-points, the best magnetic state is antiferromagnetic, with moments of up to 3.2 μB, and lies 188 meV per Mn higher.", "The band gap is indirect, from Γ to M. The least direct gap lies at Γ.", "Spin–orbit coupling changes the gap by at most a third, and on average narrows the direct gaps by under a third of the least one, so the bands are taken not to be inverted by it."]}, "run_times": {"relaxation_and_ground_state": ["The learned potential PET-OMat, first guess at the structure, which DFT may not use (8 atoms): 8 s on 4 vCPUs (AMD EPYC).", "r²SCAN single point, 7 runs (8 atoms): from 5 s (96 k-points) to 24 s (360 k-points, spin-polarised, light settings) on 4 vCPUs (AMD EPYC), summing to 92 s.", "r²SCAN single point, 4 runs (spin-polarised): from 16 s (16 atoms, 196 k-points, light settings) to 30 s (8 atoms, 720 k-points) on 16 vCPUs, summing to 87 s.", "r²SCAN relaxation (8 atoms, 150 k-points, 5 steps): 13 s on 4 vCPUs (AMD EPYC).", "r²SCAN relaxation (8 atoms, 294 k-points, spin-polarised, 7 steps): 16 s on 16 vCPUs (AMD EPYC).", "r²SCAN single point, 3 runs (8 atoms, spin-polarised, light settings): from 54 s (400 k-points) to 57 s (360 k-points) on 4 vCPUs (AMD EPYC), summing to 2.8 min.", "r²SCAN single point with band energies, 2 runs (8 atoms, 245 k-points): 10 s (bands at 13 k-points) and 24 s (bands at 123 k-points) on 4 vCPUs (AMD EPYC).", "r²SCAN+SOC single point with band energies (8 atoms, 96 k-points, bands at 11 k-points): 20 s on 4 vCPUs (AMD EPYC).", "r²SCAN+SOC single point with band energies (8 atoms, 96 k-points, with a search for the band edges over many further k-points): 10 s on 16 vCPUs (AMD EPYC).", "Together these used 52 vCPU-minutes."]}}